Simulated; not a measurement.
{"subject": "A step of wet etching: the Si–N bond of Si(NH₂)₃–N(SiH₃)₂, attacked in water by water, helped by HF, with 3 further water molecules", "context": "The cluster is a free molecule that stands for one site of silicon nitride, with no lattice to hold it. The etchant is met in dilute HF. Clusters and etchants are crossed systematically, so this needn't be a workable etch, and one step's rate isn't a film's etch rate.", "cluster_smiles": "N[Si:1](N)(N)[N:2]([SiH3])[SiH3]", "etchant_smiles": "[OH2:3].F", "numbered_atoms": "1 is the centre, 2 leaves it, and 3 or an atom like it attacks. Protons on N, O, S and halogens are free to move, so the names are of the starting forms.", "total_charge": 0, "method": {"search": "A learned potential (OrbMol-v2), with a correction for the solvent that we fitted to DFT, searched at random for the complexes, intermediates and saddles, with protons passing directly or by way of the other molecules. It kept only paths on which the named etchant breaks the named bond, though a water may bind the centre too, and which leave the cluster's other bonds whole. So an attack by another of the molecules, on another bond or on a capping group may be faster. Most of that search ran on a quicker network that we taught to copy the potential, which then refined the lowest. All structures are closed shells, so no path by way of radicals, or of the solid's own electrons and holes, was searched.", "structures_and_vibrations": "B3LYP-D4 in PySCF, in a C-PCM continuum of water with SMD's radii (but at least 2 Å for metals), then converged the lowest candidates, followed each saddle downhill to both its ends by relaxations in short steps, and gave the vibrations, by differences of its forces. Its basis is def2-SVP on H to F, and def2-TZVP on heavier atoms without the main groups' f functions, with diffuse functions on N, chalcogens and halogens. Every structure, vibration and energy here is from DFT or beyond. ", "energies": "Final energies are single points by PySCF, in the def2-TZVPD basis with density fitting, in SMD's continuum of water at 25 °C, with SMD18's radii for Br and I and at least 2 Å for each metal. Elements past Kr have def2's scalar-relativistic core potentials, and there is no other relativity, no spin–orbit coupling and no counterpoise correction. The second continuum is C-PCM, with 1.2 times the van der Waals radii (1.32 Å for H, and at least 2.4 Å for metals) and no surface tensions. The values in a vacuum are on the same structures. There most ions with two or more negative charges don't bind their last electrons, which only the basis holds in. CCSD(T) is a composite estimate of its basis limit in a vacuum, with ωB97M-V's solvation energy added: Hartree–Fock in quadruple zeta, MP2's correlation extrapolated from triple and quadruple zeta (both by PySCF), and Psi4's DLPNO-CCSD(T) less its local MP2 in triple zeta, with its normal cut-offs, but for a tight one on pairs and looser ones on triples. The bases are jun-cc-pV(n+d)Z for H, B to F and Al to Cl, cc-pwCVnZ for the d block, and aug-cc-pwCVnZ less its highest diffuse shell for the heavier p block, with core potentials from Cu on. The d block's outer cores and the heavier p block's d shells are correlated, and other cores are frozen. On 14 small reactions of ours, the local approximation was 0.014 eV (0.6% of their mean size) from canonical CCSD(T) on average, and at most 0.04 eV (3%), and bound every complex a little too weakly.", "charges_and_bond_orders": "Charges, Wiberg's bond orders (both in intrinsic atomic orbitals) and frontier levels are ωB97M-V's in SMD. Atoms are numbered by their lines in that point's own structure, and angles are in degrees.", "free_energies": "A free energy adds to each method's energy the zero-point and thermal terms of a rigid rotor and harmonic oscillator, with Grimme's free-rotor entropy for soft modes, at 1 mol/L. Each state is the lowest arrangement that was found for it, with no symmetry number or entropy of conformers, so values are for one bond. Changes of conformer and of hydrogen bonds, the moves of protons away from an intermediate's centre or within the reactants' and products' complexes, and a metal's uptake of water are all taken to be fast.", "barriers_and_rates": "The barrier is the largest rise in free energy along the path, from the separate reactants, their complex, or any intermediate that is reached before that rise's top. B3LYP-D4, with estimated thermal terms, judges which minima off the path are so reached. But where such a minimum seemed deep enough to raise the barrier, and its way in lay within about 30 kJ/mol of that top, ωB97M-V at 25 °C settles it for all methods. Every method's barrier is along the path that is lowest by ωB97M-V, which needn't be its own lowest. Rates are Eyring's, with no tunnelling or recrossing. The continuum is that of pure water at 25 °C at every temperature, which is a rough stand-in for a hot or concentrated bath, and its own entropy is counted in the energy. Bringing molecules together costs a gas's entropy here, so a barrier from the separate reactants probably grows too fast with temperature, by roughly 15 kJ/mol in 100 K, and these rates give no reliable activation energy."}, "known_errors": "These calculations missed their check against measurements, in every method. On 31 measured rates of molecules in water, ωB97M-V's barriers are 13 kJ/mol (17%) off on average, which is over a hundredfold in rate. It orders 49 of 53 clearly different pairs of molecules' rates rightly, but its differences are about as far off as the measured ones are large. Against 19 etch rates of Si, Ge and their compounds, each taken as one site's barrier, it's 27 kJ/mol (30%) off, and orders only 16 of 21 clear pairs rightly, so it doesn't predict selectivities. Its 22 activation energies are 30 kJ/mol (51%) too low on average. No molecule tested an oxidation, fluoride's attack on Si, or any bond of Si or Ge but Si–O, and nothing tested HfO₂, ZrO₂, a low-k film or any III–V compound but AlN. For Si–N bonds, ωB97M-V's barriers are 38 kJ/mol (40%) too low on average against six etch rates of silicon nitride, and they wrongly make it faster than silica in dilute HF. Water's own path also runs in such a bath, so a barrier above water's doesn't mean that this etchant slows the step. In our own tests, three new searches in place of the one, with an earlier and less thorough way of following them up, moved 102 barriers by 4 kJ/mol (6%) on average, 13 of them by over 10, and by at most 26. Converging and vibrating the structures again in a triple-zeta basis on every atom moved 21 smaller cases' barriers by 1.2 kJ/mol (1.4%) on average, and by at most 4. The forces leave out the grid's response. Adding it, on a finer grid, moved 34 structures' free energies by 0.3 kJ/mol on average (0.4% of a typical barrier), and by at most 3.", "separate_reactants": {"about": "The zero of every level is the cluster alone at 1 mol/L, and the etchant together with its waters at 1 mol/L, each in the continuum.", "cluster": {"centre": "Si2", "centre's_charge": 1.73, "centre's_neighbours": [{"atoms": "Si2–N5", "group": "N(Si)(Si), which leaves", "length_ang": 1.753, "bond_order": 0.69, "charge": -1.33, "hydrogen_bonds_accepted": 0}, {"atoms": "Si2–N1", "group": "NH₂", "length_ang": 1.714, "bond_order": 0.82, "charge": -1.05, "hydrogen_bonds_accepted": 0, "angle_from_the_leaving_atom": 118}, {"atoms": "Si2–N3", "group": "NH₂", "length_ang": 1.719, "bond_order": 0.8, "charge": -1.04, "hydrogen_bonds_accepted": 0, "angle_from_the_leaving_atom": 104}, {"atoms": "Si2–N4", "group": "NH₂", "length_ang": 1.718, "bond_order": 0.8, "charge": -1.04, "hydrogen_bonds_accepted": 0, "angle_from_the_leaving_atom": 104}], "highest_filled_eV": -9.353, "lowest_empty_eV": 0.843}, "etchant_with_its_waters": {"molecules": "HF + 4 H₂O", "highest_filled_eV": -11.544, "imaginary_modes_counted_as_real_per_cm": ["13i"]}}, "mechanism": "associative: the centre takes a new group, and the bond breaks afterwards", "lowest_path_found": [{"point": "the reactants' complex", "molecules": "Si₃H₁₃N₄⁺ + F⁻ + 4 H₂O", "free_energy_at_25_C_kJ_per_mol": {"ωB97M-V": -0.7, "PBE0-D3(BJ)": -5.8, "r²SCAN-D4": -6.2, "LC-ωPBE-D3(BJ)": -7.1, "ωB97M-V in C-PCM": 16.3}, "energy_without_thermal_terms_by_ωB97M-V_kJ_per_mol": -59.8, "centre": "Si2", "centre's_charge": 1.76, "centre's_neighbours": [{"atoms": "Si2–N5", "group": "N(Si)(Si), which leaves", "length_ang": 1.718, "bond_order": 0.78, "charge": -1.33, "hydrogen_bonds_accepted": 0}, {"atoms": "Si2–N1", "group": "NH₂", "length_ang": 1.707, "bond_order": 0.84, "charge": -1.02, "hydrogen_bonds_accepted": 1, "angle_from_the_leaving_atom": 120}, {"atoms": "Si2–N3", "group": "NH₃", "length_ang": 1.829, "bond_order": 0.56, "charge": -0.81, "hydrogen_bonds_accepted": 0, "angle_from_the_leaving_atom": 106}, {"atoms": "Si2–N4", "group": "NH₂", "length_ang": 1.688, "bond_order": 0.88, "charge": -1.03, "hydrogen_bonds_accepted": 0, "angle_from_the_leaving_atom": 109}], "imaginary_modes_counted_as_real_per_cm": ["43i"]}, {"point": "saddle 1", "what": "Between the two ends of its descents, Si2–O8 forms.", "unstable_mode_per_cm": "58i", "that_mode_mostly_changes": ["Si2–O8"], "free_energy_at_25_C_kJ_per_mol": {"ωB97M-V": 31.7, "PBE0-D3(BJ)": 29.5, "r²SCAN-D4": 26.8, "LC-ωPBE-D3(BJ)": 26.8, "ωB97M-V in C-PCM": 40.1}, "energy_without_thermal_terms_by_ωB97M-V_kJ_per_mol": -38.0, "centre": "Si2", "centre's_charge": 1.73, "centre's_neighbours": [{"atoms": "Si2–N5", "group": "N(Si)(Si), which leaves", "length_ang": 1.724, "bond_order": 0.75, "charge": -1.33, "hydrogen_bonds_accepted": 0}, {"atoms": "Si2–N1", "group": "NH₂", "length_ang": 1.713, "bond_order": 0.81, "charge": -1.01, "hydrogen_bonds_accepted": 1, "angle_from_the_leaving_atom": 115}, {"atoms": "Si2–N3", "group": "NH₂", "length_ang": 1.696, "bond_order": 0.86, "charge": -1.02, "hydrogen_bonds_accepted": 0, "angle_from_the_leaving_atom": 112}, {"atoms": "Si2–N4", "group": "NH₃", "length_ang": 1.856, "bond_order": 0.55, "charge": -0.79, "hydrogen_bonds_accepted": 0, "angle_from_the_leaving_atom": 104}, {"atoms": "Si2–O8", "group": "OH₂", "length_ang": 2.631, "bond_order": 0.11, "charge": -0.78, "hydrogen_bonds_accepted": 0, "angle_from_the_leaving_atom": 83}]}, {"point": "intermediate 1", "what": "an adduct", "molecules": "Si₃H₁₅N₄O⁺ + F⁻ + 3 H₂O", "free_energy_at_25_C_kJ_per_mol": {"ωB97M-V": -0.5, "PBE0-D3(BJ)": -1.1, "r²SCAN-D4": -6.8, "LC-ωPBE-D3(BJ)": -6.1, "ωB97M-V in C-PCM": 6.2}, "energy_without_thermal_terms_by_ωB97M-V_kJ_per_mol": -71.8, "centre": "Si2", "centre's_charge": 1.7, "centre's_neighbours": [{"atoms": "Si2–N5", "group": "N(Si)(Si), which leaves", "length_ang": 1.77, "bond_order": 0.64, "charge": -1.34, "hydrogen_bonds_accepted": 0}, {"atoms": "Si2–N1", "group": "NH₂", "length_ang": 1.717, "bond_order": 0.82, "charge": -1.02, "hydrogen_bonds_accepted": 0, "angle_from_the_leaving_atom": 114}, {"atoms": "Si2–N3", "group": "NH₃", "length_ang": 2.025, "bond_order": 0.4, "charge": -0.76, "hydrogen_bonds_accepted": 0, "angle_from_the_leaving_atom": 91}, {"atoms": "Si2–N4", "group": "NH₂", "length_ang": 1.716, "bond_order": 0.82, "charge": -1.02, "hydrogen_bonds_accepted": 0, "angle_from_the_leaving_atom": 116}, {"atoms": "Si2–O10", "group": "OH₂", "length_ang": 1.845, "bond_order": 0.45, "charge": -0.75, "hydrogen_bonds_accepted": 0, "angle_from_the_leaving_atom": 93}]}, {"point": "saddle 2", "what": "Between the two ends of its descents, H26 moves from O11 to F9 and H30 moves from O8 to O11.", "unstable_mode_per_cm": "701i", "that_mode_mostly_changes": ["O8–H30", "O11–H30"], "free_energy_at_25_C_kJ_per_mol": {"ωB97M-V": 15.2, "PBE0-D3(BJ)": 6.7, "r²SCAN-D4": -0.1, "LC-ωPBE-D3(BJ)": 4.6, "ωB97M-V in C-PCM": 21.6}, "energy_without_thermal_terms_by_ωB97M-V_kJ_per_mol": -50.5, "centre": "Si2", "centre's_charge": 1.7, "centre's_neighbours": [{"atoms": "Si2–N5", "group": "N(Si)(Si), which leaves", "length_ang": 1.77, "bond_order": 0.65, "charge": -1.34, "hydrogen_bonds_accepted": 0}, {"atoms": "Si2–N1", "group": "NH₂", "length_ang": 1.714, "bond_order": 0.83, "charge": -1.02, "hydrogen_bonds_accepted": 0, "angle_from_the_leaving_atom": 115}, {"atoms": "Si2–N3", "group": "NH₂", "length_ang": 1.739, "bond_order": 0.77, "charge": -1.0, "hydrogen_bonds_accepted": 1, "angle_from_the_leaving_atom": 117}, {"atoms": "Si2–N4", "group": "NH₃", "length_ang": 2.005, "bond_order": 0.42, "charge": -0.76, "hydrogen_bonds_accepted": 0, "angle_from_the_leaving_atom": 92}, {"atoms": "Si2–O8", "group": "OH", "length_ang": 1.843, "bond_order": 0.46, "charge": -0.78, "hydrogen_bonds_accepted": 1, "angle_from_the_leaving_atom": 94}], "other_changing_bonds": [{"atoms": "O8–H30", "length_ang": 1.217, "bond_order": 0.41}, {"atoms": "F9–H26", "length_ang": 1.295, "bond_order": 0.28}, {"atoms": "O11–H26", "length_ang": 1.091, "bond_order": 0.55}, {"atoms": "O11–H30", "length_ang": 1.197, "bond_order": 0.43}]}, {"point": "intermediate 2", "what": "an adduct", "molecules": "Si₃H₁₄N₄O + HF + 3 H₂O", "free_energy_at_25_C_kJ_per_mol": {"ωB97M-V": 3.1, "PBE0-D3(BJ)": 0.5, "r²SCAN-D4": -5.6, "LC-ωPBE-D3(BJ)": -2.0, "ωB97M-V in C-PCM": 12.5}, "energy_without_thermal_terms_by_ωB97M-V_kJ_per_mol": -73.3, "centre": "Si2", "centre's_charge": 1.71, "centre's_neighbours": [{"atoms": "Si2–N5", "group": "N(Si)(Si), which leaves", "length_ang": 1.765, "bond_order": 0.69, "charge": -1.33, "hydrogen_bonds_accepted": 0}, {"atoms": "Si2–N1", "group": "NH₂", "length_ang": 1.75, "bond_order": 0.76, "charge": -0.99, "hydrogen_bonds_accepted": 1, "angle_from_the_leaving_atom": 117}, {"atoms": "Si2–N3", "group": "NH₃", "length_ang": 2.066, "bond_order": 0.38, "charge": -0.76, "hydrogen_bonds_accepted": 0, "angle_from_the_leaving_atom": 91}, {"atoms": "Si2–N4", "group": "NH₂", "length_ang": 1.743, "bond_order": 0.78, "charge": -1.0, "hydrogen_bonds_accepted": 1, "angle_from_the_leaving_atom": 119}, {"atoms": "Si2–O10", "group": "OH", "length_ang": 1.788, "bond_order": 0.52, "charge": -0.82, "hydrogen_bonds_accepted": 1, "angle_from_the_leaving_atom": 94}]}, {"point": "saddle 3", "what": "Between the two ends of its descents, H29 moves from O12 to N4 and H32 moves from F9 to O12.", "unstable_mode_per_cm": "599i", "that_mode_mostly_changes": ["N4–H29", "O12–H29"], "free_energy_at_25_C_kJ_per_mol": {"ωB97M-V": 14.5, "PBE0-D3(BJ)": 7.0, "r²SCAN-D4": -0.9, "LC-ωPBE-D3(BJ)": 5.9, "ωB97M-V in C-PCM": 24.8}, "energy_without_thermal_terms_by_ωB97M-V_kJ_per_mol": -51.4, "centre": "Si2", "centre's_charge": 1.72, "centre's_neighbours": [{"atoms": "Si2–N5", "group": "N(Si)(Si), which leaves", "length_ang": 1.768, "bond_order": 0.69, "charge": -1.33, "hydrogen_bonds_accepted": 0}, {"atoms": "Si2–N1", "group": "NH₂", "length_ang": 1.715, "bond_order": 0.84, "charge": -1.03, "hydrogen_bonds_accepted": 0, "angle_from_the_leaving_atom": 122}, {"atoms": "Si2–N3", "group": "NH₃", "length_ang": 2.08, "bond_order": 0.38, "charge": -0.76, "hydrogen_bonds_accepted": 0, "angle_from_the_leaving_atom": 90}, {"atoms": "Si2–N4", "group": "NH₂", "length_ang": 1.796, "bond_order": 0.65, "charge": -0.92, "hydrogen_bonds_accepted": 1, "angle_from_the_leaving_atom": 115}, {"atoms": "Si2–O10", "group": "OH", "length_ang": 1.751, "bond_order": 0.57, "charge": -0.89, "hydrogen_bonds_accepted": 1, "angle_from_the_leaving_atom": 96}], "other_changing_bonds": [{"atoms": "N4–H29", "length_ang": 1.396, "bond_order": 0.34}, {"atoms": "F9–H32", "length_ang": 1.291, "bond_order": 0.29}, {"atoms": "O12–H29", "length_ang": 1.139, "bond_order": 0.51}, {"atoms": "O12–H32", "length_ang": 1.092, "bond_order": 0.55}]}, {"point": "intermediate 3", "what": "an adduct", "molecules": "Si₃H₁₅N₄O⁺ + F⁻ + 3 H₂O", "free_energy_at_25_C_kJ_per_mol": {"ωB97M-V": -64.5, "PBE0-D3(BJ)": -63.3, "r²SCAN-D4": -69.8, "LC-ωPBE-D3(BJ)": -70.1, "ωB97M-V in C-PCM": -49.3}, "energy_without_thermal_terms_by_ωB97M-V_kJ_per_mol": -136.5, "centre": "Si2", "centre's_charge": 1.73, "centre's_neighbours": [{"atoms": "Si2–N5", "group": "N(Si)(Si), which leaves", "length_ang": 1.765, "bond_order": 0.65, "charge": -1.35, "hydrogen_bonds_accepted": 0}, {"atoms": "Si2–N1", "group": "NH₃", "length_ang": 1.998, "bond_order": 0.42, "charge": -0.75, "hydrogen_bonds_accepted": 0, "angle_from_the_leaving_atom": 91}, {"atoms": "Si2–N3", "group": "NH₂", "length_ang": 1.71, "bond_order": 0.84, "charge": -1.02, "hydrogen_bonds_accepted": 0, "angle_from_the_leaving_atom": 118}, {"atoms": "Si2–N4", "group": "NH₃", "length_ang": 1.966, "bond_order": 0.45, "charge": -0.76, "hydrogen_bonds_accepted": 0, "angle_from_the_leaving_atom": 93}, {"atoms": "Si2–O8", "group": "OH", "length_ang": 1.651, "bond_order": 0.76, "charge": -0.93, "hydrogen_bonds_accepted": 0, "angle_from_the_leaving_atom": 113}], "imaginary_modes_counted_as_real_per_cm": ["11i"]}, {"point": "saddle 4", "what": "Between the two ends of its descents, Si2–O12 forms.", "unstable_mode_per_cm": "110i", "that_mode_mostly_changes": ["Si2–O12"], "free_energy_at_25_C_kJ_per_mol": {"ωB97M-V": 12.1, "PBE0-D3(BJ)": 14.8, "r²SCAN-D4": 5.2, "LC-ωPBE-D3(BJ)": 7.3, "ωB97M-V in C-PCM": 25.7}, "energy_without_thermal_terms_by_ωB97M-V_kJ_per_mol": -82.0, "centre": "Si2", "centre's_charge": 1.71, "centre's_neighbours": [{"atoms": "Si2–N5", "group": "N(Si)(Si), which leaves", "length_ang": 1.786, "bond_order": 0.66, "charge": -1.32, "hydrogen_bonds_accepted": 0}, {"atoms": "Si2–N1", "group": "NH₃", "length_ang": 1.964, "bond_order": 0.46, "charge": -0.74, "hydrogen_bonds_accepted": 0, "angle_from_the_leaving_atom": 96}, {"atoms": "Si2–N3", "group": "NH₂", "length_ang": 1.79, "bond_order": 0.7, "charge": -0.98, "hydrogen_bonds_accepted": 1, "angle_from_the_leaving_atom": 103}, {"atoms": "Si2–N4", "group": "NH₃", "length_ang": 1.938, "bond_order": 0.48, "charge": -0.76, "hydrogen_bonds_accepted": 0, "angle_from_the_leaving_atom": 97}, {"atoms": "Si2–O8", "group": "OH", "length_ang": 1.717, "bond_order": 0.63, "charge": -0.88, "hydrogen_bonds_accepted": 1, "angle_from_the_leaving_atom": 95}, {"atoms": "Si2–O12", "group": "OH₂", "length_ang": 2.33, "bond_order": 0.22, "charge": -0.77, "hydrogen_bonds_accepted": 0, "angle_from_the_leaving_atom": 172}]}, {"point": "intermediate 4", "what": "an adduct", "molecules": "Si₃H₁₇N₄O₂⁺ + F⁻ + 2 H₂O", "free_energy_at_25_C_kJ_per_mol": {"ωB97M-V": -7.0, "PBE0-D3(BJ)": -6.6, "r²SCAN-D4": -17.6, "LC-ωPBE-D3(BJ)": -13.8, "ωB97M-V in C-PCM": 1.0}, "energy_without_thermal_terms_by_ωB97M-V_kJ_per_mol": -93.3, "centre": "Si2", "centre's_charge": 1.7, "centre's_neighbours": [{"atoms": "Si2–N5", "group": "N(Si)(Si), which leaves", "length_ang": 1.831, "bond_order": 0.6, "charge": -1.32, "hydrogen_bonds_accepted": 0}, {"atoms": "Si2–N1", "group": "NH₃", "length_ang": 1.989, "bond_order": 0.44, "charge": -0.74, "hydrogen_bonds_accepted": 0, "angle_from_the_leaving_atom": 89}, {"atoms": "Si2–N3", "group": "NH₂", "length_ang": 1.821, "bond_order": 0.66, "charge": -0.98, "hydrogen_bonds_accepted": 1, "angle_from_the_leaving_atom": 96}, {"atoms": "Si2–N4", "group": "NH₃", "length_ang": 2.009, "bond_order": 0.43, "charge": -0.75, "hydrogen_bonds_accepted": 0, "angle_from_the_leaving_atom": 174}, {"atoms": "Si2–O8", "group": "OH₂", "length_ang": 1.865, "bond_order": 0.44, "charge": -0.74, "hydrogen_bonds_accepted": 0, "angle_from_the_leaving_atom": 90}, {"atoms": "Si2–O12", "group": "OH", "length_ang": 1.743, "bond_order": 0.59, "charge": -0.93, "hydrogen_bonds_accepted": 0, "angle_from_the_leaving_atom": 95}], "imaginary_modes_counted_as_real_per_cm": ["38i"]}, {"point": "saddle 5", "what": "Between the two ends of its descents, H26 moves from O8 to O10 and H29 moves from O10 to N3.", "unstable_mode_per_cm": "1077i", "that_mode_mostly_changes": ["N3–H29", "O10–H29"], "free_energy_at_25_C_kJ_per_mol": {"ωB97M-V": 2.4, "PBE0-D3(BJ)": -4.6, "r²SCAN-D4": -18.4, "LC-ωPBE-D3(BJ)": -10.0, "ωB97M-V in C-PCM": 11.4}, "energy_without_thermal_terms_by_ωB97M-V_kJ_per_mol": -77.7, "centre": "Si2", "centre's_charge": 1.71, "centre's_neighbours": [{"atoms": "Si2–N5", "group": "N(Si)(Si), which leaves", "length_ang": 1.825, "bond_order": 0.61, "charge": -1.32, "hydrogen_bonds_accepted": 0}, {"atoms": "Si2–N1", "group": "NH₃", "length_ang": 1.972, "bond_order": 0.45, "charge": -0.74, "hydrogen_bonds_accepted": 0, "angle_from_the_leaving_atom": 90}, {"atoms": "Si2–N3", "group": "NH₂", "length_ang": 1.869, "bond_order": 0.58, "charge": -0.88, "hydrogen_bonds_accepted": 1, "angle_from_the_leaving_atom": 95}, {"atoms": "Si2–N4", "group": "NH₃", "length_ang": 2.004, "bond_order": 0.44, "charge": -0.75, "hydrogen_bonds_accepted": 0, "angle_from_the_leaving_atom": 175}, {"atoms": "Si2–O8", "group": "OH₂", "length_ang": 1.835, "bond_order": 0.47, "charge": -0.75, "hydrogen_bonds_accepted": 0, "angle_from_the_leaving_atom": 91}, {"atoms": "Si2–O12", "group": "OH", "length_ang": 1.734, "bond_order": 0.6, "charge": -0.92, "hydrogen_bonds_accepted": 0, "angle_from_the_leaving_atom": 95}], "other_changing_bonds": [{"atoms": "N3–H29", "length_ang": 1.297, "bond_order": 0.44}, {"atoms": "O8–H26", "length_ang": 1.024, "bond_order": 0.65}, {"atoms": "O10–H26", "length_ang": 1.559, "bond_order": 0.19}, {"atoms": "O10–H29", "length_ang": 1.219, "bond_order": 0.43}]}, {"point": "intermediate 5", "what": "an adduct", "molecules": "Si₃H₁₇N₄O₂⁺ + F⁻ + 2 H₂O", "free_energy_at_25_C_kJ_per_mol": {"ωB97M-V": -75.9, "PBE0-D3(BJ)": -70.8, "r²SCAN-D4": -82.0, "LC-ωPBE-D3(BJ)": -81.8, "ωB97M-V in C-PCM": -63.8}, "energy_without_thermal_terms_by_ωB97M-V_kJ_per_mol": -165.3, "centre": "Si2", "centre's_charge": 1.73, "centre's_neighbours": [{"atoms": "Si2–N5", "group": "N(Si)(Si), which leaves", "length_ang": 1.821, "bond_order": 0.6, "charge": -1.32, "hydrogen_bonds_accepted": 0}, {"atoms": "Si2–N1", "group": "NH₃", "length_ang": 1.984, "bond_order": 0.43, "charge": -0.74, "hydrogen_bonds_accepted": 0, "angle_from_the_leaving_atom": 91}, {"atoms": "Si2–N3", "group": "NH₃", "length_ang": 2.016, "bond_order": 0.43, "charge": -0.76, "hydrogen_bonds_accepted": 0, "angle_from_the_leaving_atom": 178}, {"atoms": "Si2–N4", "group": "NH₃", "length_ang": 1.955, "bond_order": 0.46, "charge": -0.76, "hydrogen_bonds_accepted": 0, "angle_from_the_leaving_atom": 93}, {"atoms": "Si2–O10", "group": "OH", "length_ang": 1.74, "bond_order": 0.59, "charge": -0.92, "hydrogen_bonds_accepted": 0, "angle_from_the_leaving_atom": 93}, {"atoms": "Si2–O12", "group": "OH", "length_ang": 1.721, "bond_order": 0.61, "charge": -0.94, "hydrogen_bonds_accepted": 0, "angle_from_the_leaving_atom": 92}], "imaginary_modes_counted_as_real_per_cm": ["10i"]}, {"point": "saddle 6", "what": "Between the two ends of its descents, H27 moves from N4 to O11 and H30 moves from O11 to N5.", "unstable_mode_per_cm": "992i", "that_mode_mostly_changes": ["O11–H27", "N4–H27"], "free_energy_at_25_C_kJ_per_mol": {"ωB97M-V": 15.8, "PBE0-D3(BJ)": 14.2, "r²SCAN-D4": -0.4, "LC-ωPBE-D3(BJ)": 4.6, "ωB97M-V in C-PCM": 30.2}, "energy_without_thermal_terms_by_ωB97M-V_kJ_per_mol": -78.0, "centre": "Si2", "centre's_charge": 1.72, "centre's_neighbours": [{"atoms": "Si2–N5", "group": "NH(Si)(Si), which leaves", "length_ang": 2.041, "bond_order": 0.41, "charge": -1.1, "hydrogen_bonds_accepted": 0}, {"atoms": "Si2–N1", "group": "NH₃", "length_ang": 1.956, "bond_order": 0.47, "charge": -0.77, "hydrogen_bonds_accepted": 0, "angle_from_the_leaving_atom": 175}, {"atoms": "Si2–N3", "group": "NH₃", "length_ang": 1.957, "bond_order": 0.47, "charge": -0.77, "hydrogen_bonds_accepted": 0, "angle_from_the_leaving_atom": 89}, {"atoms": "Si2–N4", "group": "NH₃", "length_ang": 1.87, "bond_order": 0.58, "charge": -0.88, "hydrogen_bonds_accepted": 0, "angle_from_the_leaving_atom": 88}, {"atoms": "Si2–O10", "group": "OH", "length_ang": 1.724, "bond_order": 0.61, "charge": -0.92, "hydrogen_bonds_accepted": 0, "angle_from_the_leaving_atom": 90}, {"atoms": "Si2–O12", "group": "OH", "length_ang": 1.727, "bond_order": 0.6, "charge": -0.92, "hydrogen_bonds_accepted": 0, "angle_from_the_leaving_atom": 89}], "other_changing_bonds": [{"atoms": "N4–H27", "length_ang": 1.271, "bond_order": 0.46}, {"atoms": "O11–H27", "length_ang": 1.24, "bond_order": 0.41}, {"atoms": "O11–H30", "length_ang": 1.88, "bond_order": 0.07}]}, {"point": "intermediate 6", "what": "an adduct", "molecules": "Si₃H₁₇N₄O₂⁺ + F⁻ + 2 H₂O", "free_energy_at_25_C_kJ_per_mol": {"ωB97M-V": -13.1, "PBE0-D3(BJ)": -6.3, "r²SCAN-D4": -15.8, "LC-ωPBE-D3(BJ)": -19.2, "ωB97M-V in C-PCM": 2.7}, "energy_without_thermal_terms_by_ωB97M-V_kJ_per_mol": -104.6, "centre": "Si2", "centre's_charge": 1.72, "centre's_neighbours": [{"atoms": "Si2–N5", "group": "NH(Si)(Si), which leaves", "length_ang": 2.024, "bond_order": 0.4, "charge": -1.1, "hydrogen_bonds_accepted": 0}, {"atoms": "Si2–N1", "group": "NH₃", "length_ang": 1.964, "bond_order": 0.46, "charge": -0.76, "hydrogen_bonds_accepted": 0, "angle_from_the_leaving_atom": 87}, {"atoms": "Si2–N3", "group": "NH₂", "length_ang": 1.784, "bond_order": 0.68, "charge": -1.03, "hydrogen_bonds_accepted": 0, "angle_from_the_leaving_atom": 90}, {"atoms": "Si2–N4", "group": "NH₃", "length_ang": 1.995, "bond_order": 0.43, "charge": -0.75, "hydrogen_bonds_accepted": 0, "angle_from_the_leaving_atom": 174}, {"atoms": "Si2–O8", "group": "OH", "length_ang": 1.744, "bond_order": 0.59, "charge": -0.9, "hydrogen_bonds_accepted": 1, "angle_from_the_leaving_atom": 92}, {"atoms": "Si2–O12", "group": "OH", "length_ang": 1.743, "bond_order": 0.58, "charge": -0.91, "hydrogen_bonds_accepted": 0, "angle_from_the_leaving_atom": 88}]}, {"point": "saddle 7", "what": "Between the two ends of its descents, Si2–N5 breaks.", "unstable_mode_per_cm": "100i", "that_mode_mostly_changes": ["Si2–N5"], "free_energy_at_25_C_kJ_per_mol": {"ωB97M-V": -7.1, "PBE0-D3(BJ)": 1.9, "r²SCAN-D4": -11.8, "LC-ωPBE-D3(BJ)": -9.2, "ωB97M-V in C-PCM": 10.8}, "energy_without_thermal_terms_by_ωB97M-V_kJ_per_mol": -94.8, "centre": "Si2", "centre's_charge": 1.75, "centre's_neighbours": [{"atoms": "Si2–N5", "group": "NH(Si)(Si), which leaves", "length_ang": 2.492, "bond_order": 0.18, "charge": -1.14, "hydrogen_bonds_accepted": 0}, {"atoms": "Si2–N1", "group": "NH₃", "length_ang": 1.945, "bond_order": 0.48, "charge": -0.76, "hydrogen_bonds_accepted": 0, "angle_from_the_leaving_atom": 83}, {"atoms": "Si2–N3", "group": "NH₂", "length_ang": 1.752, "bond_order": 0.76, "charge": -1.04, "hydrogen_bonds_accepted": 0, "angle_from_the_leaving_atom": 90}, {"atoms": "Si2–N4", "group": "NH₃", "length_ang": 1.936, "bond_order": 0.46, "charge": -0.76, "hydrogen_bonds_accepted": 0, "angle_from_the_leaving_atom": 172}, {"atoms": "Si2–O8", "group": "OH", "length_ang": 1.723, "bond_order": 0.63, "charge": -0.89, "hydrogen_bonds_accepted": 1, "angle_from_the_leaving_atom": 87}, {"atoms": "Si2–O12", "group": "OH", "length_ang": 1.714, "bond_order": 0.63, "charge": -0.91, "hydrogen_bonds_accepted": 0, "angle_from_the_leaving_atom": 85}]}, {"point": "the products' complex", "molecules": "SiH₁₀N₃O₂⁺ + Si₂H₇N + F⁻ + 2 H₂O", "free_energy_at_25_C_kJ_per_mol": {"ωB97M-V": -80.4, "PBE0-D3(BJ)": -76.6, "r²SCAN-D4": -92.3, "LC-ωPBE-D3(BJ)": -80.4, "ωB97M-V in C-PCM": -71.0}, "energy_without_thermal_terms_by_ωB97M-V_kJ_per_mol": -164.8, "centre": "Si2", "centre's_charge": 1.77, "centre's_neighbours": [{"atoms": "Si2–N5", "group": "NH(Si)(Si), which leaves", "length_ang": 3.841, "bond_order": 0, "charge": -1.17, "hydrogen_bonds_accepted": 1}, {"atoms": "Si2–N1", "group": "NH₃", "length_ang": 1.981, "bond_order": 0.45, "charge": -0.77, "hydrogen_bonds_accepted": 0}, {"atoms": "Si2–N3", "group": "NH₂", "length_ang": 1.714, "bond_order": 0.84, "charge": -1.04, "hydrogen_bonds_accepted": 0}, {"atoms": "Si2–N4", "group": "NH₃", "length_ang": 1.973, "bond_order": 0.43, "charge": -0.75, "hydrogen_bonds_accepted": 0}, {"atoms": "Si2–O8", "group": "OH", "length_ang": 1.661, "bond_order": 0.71, "charge": -0.94, "hydrogen_bonds_accepted": 0}, {"atoms": "Si2–O12", "group": "OH", "length_ang": 1.664, "bond_order": 0.71, "charge": -0.94, "hydrogen_bonds_accepted": 1}]}], "net_reaction": {"about": "That bond's reaction with the neutral reagent, between separate molecules in the continuum with no explicit water, each at 1 mol/L but for water, which is pure. Against eight measured equilibria, ωB97M-V's net reactions are 28 kJ/mol (109%) too favourable for the four in which HF replaces a borate's OH, and 6 (47%) off on average for the rest.", "smiles": "N[Si](N)(N)N([SiH3])[SiH3] + O >> N[Si](N)(N)O + [SiH3]N[SiH3]", "free_energy_at_25_C_kJ_per_mol": {"ωB97M-V": -39.8, "PBE0-D3(BJ)": -35.9, "r²SCAN-D4": -43.0, "LC-ωPBE-D3(BJ)": -33.3, "CCSD(T)": -39.8, "ωB97M-V in C-PCM": -43.4}, "energy_without_thermal_terms_by_ωB97M-V_kJ_per_mol": -16.6}, "other_saddles_or_held_points": {"about": "These are the structures' own B3LYP-D4 energies, with no thermal terms, above the reactants' complex. None is on the paths above.", "list": [{"between": ["intermediate 5", "an adduct"], "is_a_saddle": true, "energy_kJ_per_mol": 8.8, "changing_bonds_ang": ["N–H 1.27", "O–H 1.30", "F–H 1.06", "O–H 1.65", "O–H 1.24"]}, {"between": ["intermediate 3", "an adduct"], "is_a_saddle": true, "energy_kJ_per_mol": 19.5, "changing_bonds_ang": ["Si–O 2.30", "F–H 1.47", "O–H 1.02"]}, {"between": ["the products' complex", "intermediate 5"], "is_a_saddle": true, "energy_kJ_per_mol": 32.2, "changing_bonds_ang": ["Si–N 3.18", "N–H 1.11", "O–H 1.50"]}]}, "starts_in_the_search": 9922, "series": ["Si–N(SiH₃)₂, with NH₂ or OH on the centre, in which what changes is the number of OH groups on the centre", "Si–N(SiH₃)₂, with NH₂ or F on the centre, in which what changes is the number of F groups on the centre", "Si(NH₂)₃ bound to N, in which what changes is the group that leaves", "Si(NH₂)₃ bound to SiH₃ through a bridge, in which what changes is the bridge", "Si(NH₂)₃–N(SiH₃)₂ with each etchant"], "structures_ang": {"the separate cluster": ["N 1.807 -1.118 0.863", "Si 0.476 -0.040 0.820", "N 1.180 1.517 1.002", "N -0.638 -0.689 1.956", "N -0.447 0.081 -0.665", "Si -1.771 -1.019 -0.920", "Si 0.114 1.170 -1.901", "H 1.645 -2.122 0.871", "H 2.655 -0.896 0.346", "H 0.599 2.352 0.958", "H 1.931 1.647 1.678", "H -1.552 -0.261 2.090", "H -0.289 -1.055 2.839", "H -2.937 -0.713 -0.053", "H -2.219 -0.906 -2.331", "H -1.373 -2.428 -0.673", "H -0.627 0.890 -3.157", "H -0.118 2.595 -1.552", "H 1.563 0.993 -2.170"], "the reactants' complex": ["N 1.250 -2.041 0.636", "Si 0.599 -0.862 -0.412", "N -0.747 -0.151 0.603", "N 1.778 0.301 -0.736", "N -0.137 -1.337 -1.890", "Si -1.472 -2.470 -1.921", "Si 0.526 -0.829 -3.430", "O -1.845 1.391 4.074", "F 0.311 1.338 2.568", "O 2.313 -0.398 2.888", "O -1.494 2.143 -0.925", "O 0.285 3.284 0.822", "H 2.030 -2.603 0.294", "H 0.611 -2.637 1.164", "H -1.446 -0.820 0.944", "H -0.355 0.360 1.440", "H 1.613 1.098 -1.347", "H 2.481 0.518 -0.032", "H -1.811 -2.795 -0.514", "H -1.097 -3.712 -2.639", "H -2.653 -1.874 -2.590", "H 1.895 -1.353 -3.647", "H 0.552 0.650 -3.538", "H -0.373 -1.382 -4.473", "H -1.033 1.382 3.503", "H -2.574 1.556 3.458", "H -1.241 0.580 0.044", "H 2.060 -1.021 2.174", "H 1.607 0.291 2.840", "H -0.851 2.644 -0.362", "H -1.071 2.077 -1.794", "H -0.028 4.086 1.264", "H 0.317 2.587 1.533"], "saddle 1": ["N -0.152 1.480 0.365", "Si -0.215 -0.229 0.457", "N 0.532 -1.263 -0.659", "N 0.972 -0.460 1.865", "N -1.697 -0.882 1.048", "Si -2.041 -2.567 0.736", "Si -2.802 0.170 1.895", "O -1.665 0.322 -1.668", "F 3.830 0.572 -1.271", "O 3.579 0.206 1.204", "O 1.797 2.038 -1.764", "O 0.178 0.917 -3.600", "H -1.073 0.516 -2.438", "H 0.154 2.015 1.176", "H 1.531 -1.448 -0.592", "H 0.213 -1.314 -1.622", "H 1.962 -0.171 1.624", "H 1.018 -1.442 2.161", "H -3.299 -2.915 1.440", "H -0.954 -3.440 1.240", "H -2.227 -2.833 -0.712", "H -2.074 0.954 2.924", "H -3.471 1.128 0.980", "H -3.837 -0.657 2.558", "H 2.604 1.462 -1.587", "H 1.204 1.882 -0.997", "H 0.699 0.074 2.698", "H -0.886 1.974 -0.138", "H 3.878 1.022 1.631", "H -2.201 -0.436 -1.942", "H 3.696 0.364 0.205", "H -0.080 1.600 -4.236", "H 0.825 1.361 -2.983"], "intermediate 1": ["N 1.062 -1.051 0.252", "Si 0.896 0.651 0.101", "N 2.733 0.690 -0.751", "N 1.431 1.914 1.133", "N 0.149 1.165 -1.418", "Si -0.244 2.842 -1.598", "Si -0.092 -0.009 -2.665", "O -2.011 -3.100 0.656", "F -0.717 -0.126 3.287", "O -0.707 0.638 1.015", "O -0.617 -2.679 2.951", "O -2.830 -0.594 0.014", "H 1.891 -1.578 -0.004", "H 0.397 -1.613 0.773", "H 2.810 0.050 -1.546", "H 3.485 0.439 -0.100", "H 2.371 2.293 1.152", "H 0.840 2.309 1.857", "H 0.968 3.702 -1.669", "H -1.076 3.342 -0.475", "H -1.006 3.030 -2.858", "H -1.120 -1.026 -2.323", "H -0.532 0.683 -3.903", "H 1.165 -0.743 -2.973", "H -1.496 -2.978 1.498", "H -2.725 -3.714 0.882", "H 2.956 1.622 -1.112", "H -0.706 0.311 2.036", "H -1.491 0.209 0.565", "H -0.624 -1.690 3.112", "H 0.318 -2.915 2.857", "H -2.895 -0.539 -0.951", "H -2.585 -1.538 0.203"], "saddle 2": ["N -0.040 1.308 0.891", "Si -0.351 -0.169 0.079", "N 0.707 -1.034 -0.996", "N 0.547 -1.109 1.606", "N -1.905 -0.926 0.461", "Si -2.333 -2.387 -0.361", "Si -2.908 -0.153 1.642", "O -1.014 0.729 -1.387", "F 2.347 2.905 -1.550", "O 3.153 0.479 -0.939", "O 0.251 2.408 -2.574", "O 3.361 -0.119 1.710", "H -1.921 1.054 -1.282", "H -0.226 2.209 0.464", "H 1.152 -1.902 -0.708", "H 0.460 -1.077 -1.982", "H 0.096 -0.892 2.499", "H 1.543 -0.845 1.703", "H -3.684 -2.821 0.073", "H -1.374 -3.485 -0.065", "H -2.349 -2.210 -1.837", "H -2.214 -0.012 2.949", "H -3.334 1.207 1.216", "H -4.128 -0.972 1.851", "H 0.430 2.081 -3.470", "H 1.212 2.633 -2.110", "H 0.509 -2.128 1.513", "H 0.472 1.394 1.763", "H 2.308 -0.028 -1.028", "H -0.365 1.569 -1.981", "H 2.895 1.415 -1.148", "H 3.361 0.695 2.234", "H 3.341 0.183 0.765"], "intermediate 2": ["N 0.670 -1.414 0.650", "Si 0.644 0.228 0.045", "N 2.190 -0.330 -1.206", "N 1.719 1.477 0.612", "N -0.394 0.541 -1.348", "Si -0.629 -0.512 -2.705", "Si -1.340 2.003 -1.344", "O -1.689 -2.748 -0.089", "F -0.145 0.926 3.555", "O -0.588 0.743 1.234", "O 2.622 0.538 3.175", "O -2.950 -0.609 1.044", "H 1.465 -2.017 0.446", "H 0.433 -1.510 1.636", "H 3.060 -0.452 -0.678", "H 2.383 0.380 -1.920", "H 2.502 1.785 0.041", "H 1.283 2.289 1.046", "H 0.019 -1.820 -2.453", "H -0.047 0.051 -3.954", "H -2.077 -0.731 -2.955", "H -1.649 2.328 -2.763", "H -2.641 1.876 -0.639", "H -0.589 3.135 -0.752", "H -0.801 -2.343 0.120", "H -1.739 -3.546 0.458", "H 2.041 -1.213 -1.704", "H -0.341 0.848 2.502", "H -1.459 0.275 1.155", "H 1.726 0.608 3.558", "H 2.458 0.823 2.242", "H -3.519 -0.180 0.387", "H -2.616 -1.431 0.604"], "saddle 3": ["N -1.062 -1.218 0.528", "Si -0.432 0.121 -0.339", "N 1.140 -1.149 -0.832", "N 0.866 1.157 0.345", "N -0.772 0.380 -2.054", "Si -0.847 -0.860 -3.261", "Si -1.231 1.989 -2.533", "O 2.373 -2.294 1.719", "F 0.020 0.270 4.140", "O -1.626 1.258 0.248", "O -1.640 1.967 2.935", "O 1.769 0.231 2.524", "H -1.930 -1.143 1.049", "H -0.736 -2.177 0.463", "H 1.656 -1.442 0.010", "H 1.821 -0.716 -1.463", "H 1.699 1.253 -0.239", "H 0.540 2.103 0.551", "H -1.073 -2.180 -2.620", "H 0.402 -0.962 -4.065", "H -1.963 -0.588 -4.201", "H -0.981 2.102 -3.997", "H -2.668 2.300 -2.317", "H -0.411 3.018 -1.851", "H 3.284 -2.601 1.850", "H 1.815 -2.997 2.088", "H 0.847 -2.022 -1.278", "H -2.542 1.000 0.074", "H 1.350 0.651 1.552", "H -1.618 1.706 1.986", "H -1.039 1.326 3.389", "H 0.975 0.226 3.272", "H 2.012 -0.709 2.324"], "intermediate 3": ["N 0.756 2.349 1.335", "Si 0.045 0.527 0.929", "N 0.282 0.123 2.574", "N -0.529 -1.323 0.590", "N -1.522 1.193 0.463", "Si -2.751 1.270 1.684", "Si -1.741 1.794 -1.149", "O 1.137 0.501 -0.310", "F 1.731 -1.577 -1.747", "O -0.767 -2.109 -2.359", "O 3.646 -1.093 -3.473", "O 1.970 -3.003 0.444", "H 0.735 2.947 0.504", "H 0.224 2.840 2.060", "H 0.633 0.766 3.277", "H 0.108 -0.798 2.963", "H -0.836 -1.476 -0.382", "H -1.313 -1.597 1.188", "H -3.013 -0.072 2.269", "H -4.007 1.774 1.078", "H -2.371 2.176 2.800", "H -0.768 2.876 -1.459", "H -3.111 2.342 -1.283", "H -1.556 0.732 -2.171", "H 2.923 -1.256 -2.812", "H 1.319 -0.315 -0.849", "H 0.229 -2.007 0.750", "H 1.733 2.327 1.646", "H -1.115 -1.335 -2.825", "H 3.926 -0.180 -3.312", "H 0.197 -1.913 -2.226", "H 1.856 -3.942 0.239", "H 1.952 -2.542 -0.435"], "saddle 4": ["N -0.526 2.067 0.408", "Si -0.073 0.179 0.116", "N -1.740 -0.042 -0.497", "N 0.438 -1.546 -0.604", "N -0.195 -0.324 1.825", "Si -1.594 -1.175 2.384", "Si 1.123 0.050 2.891", "O 1.594 0.576 0.209", "F 1.680 -0.965 -3.012", "O -2.263 1.183 -2.913", "O 3.658 -0.807 -1.274", "O 0.377 0.976 -2.027", "H -1.435 2.191 0.863", "H 0.162 2.534 1.007", "H -2.475 0.422 0.037", "H -2.051 -0.997 -0.672", "H -0.312 -2.241 -0.636", "H 0.845 -1.478 -1.562", "H -2.816 -0.327 2.420", "H -1.904 -2.351 1.527", "H -1.356 -1.673 3.761", "H 0.706 -0.303 4.275", "H 2.365 -0.717 2.614", "H 1.458 1.497 2.908", "H -2.176 0.690 -2.043", "H 1.866 1.339 -0.318", "H 1.173 -1.945 -0.013", "H -0.559 2.597 -0.468", "H -2.552 0.517 -3.555", "H 3.001 -0.903 -2.012", "H -0.444 1.093 -2.550", "H 0.914 0.274 -2.511", "H 3.113 -0.391 -0.579"], "intermediate 4": ["N 1.105 -1.377 0.576", "Si -0.480 -0.207 0.308", "N -1.829 1.008 0.162", "N -0.076 0.601 2.103", "N -0.669 -0.896 -1.377", "Si 0.141 -0.180 -2.720", "Si -1.683 -2.280 -1.549", "O 0.781 1.015 -0.320", "F 3.052 1.128 0.331", "O -0.649 3.316 -0.503", "O 2.835 0.271 2.793", "O -1.354 -1.489 1.103", "H 1.642 -1.234 1.438", "H 0.788 -2.349 0.587", "H -2.357 1.174 1.021", "H -2.510 0.728 -0.544", "H -0.160 1.621 2.073", "H -0.741 0.269 2.807", "H -0.269 -0.891 -3.963", "H -0.193 1.253 -2.937", "H 1.625 -0.290 -2.660", "H -1.153 -3.513 -0.905", "H -1.807 -2.604 -2.998", "H -3.073 -2.075 -1.058", "H 3.420 -0.488 2.936", "H 0.438 1.936 -0.432", "H 0.866 0.408 2.473", "H 1.775 -1.298 -0.194", "H -1.249 2.517 -0.285", "H 3.033 0.590 1.872", "H -0.828 3.526 -1.432", "H 1.847 1.066 -0.017", "H -2.268 -1.257 1.310"], "saddle 5": ["N 1.146 -1.388 0.576", "Si -0.427 -0.233 0.288", "N -1.828 0.993 0.122", "N -0.066 0.598 2.075", "N -0.629 -0.924 -1.389", "Si 0.261 -0.278 -2.719", "Si -1.715 -2.252 -1.572", "O 0.762 1.014 -0.344", "F 3.006 1.283 0.384", "O -0.680 3.112 -0.543", "O 2.823 0.107 2.695", "O -1.332 -1.486 1.075", "H 1.642 -1.278 1.467", "H 0.841 -2.363 0.530", "H -2.369 1.141 0.978", "H -2.498 0.688 -0.586", "H -0.175 1.616 2.051", "H -0.715 0.247 2.785", "H -0.082 -1.053 -3.944", "H -0.047 1.143 -3.031", "H 1.737 -0.397 -2.561", "H -1.255 -3.517 -0.937", "H -1.858 -2.554 -3.024", "H -3.090 -1.968 -1.078", "H 3.126 0.668 3.424", "H 0.344 1.938 -0.486", "H 0.886 0.431 2.438", "H 1.849 -1.269 -0.158", "H -1.358 2.144 -0.247", "H 3.008 0.620 1.861", "H -0.878 3.326 -1.467", "H 1.798 1.133 -0.008", "H -2.227 -1.240 1.342"], "intermediate 5": ["N -2.309 0.922 0.528", "Si -0.440 0.346 0.192", "N -1.086 -0.363 -1.582", "N 1.370 -0.236 -0.262", "N 0.085 1.001 1.808", "Si 0.494 2.671 1.931", "Si 0.189 -0.099 3.131", "O 1.906 -0.280 -4.247", "F 1.057 -1.955 -2.439", "O -0.081 1.844 -0.618", "O 0.119 -3.450 -0.530", "O -0.836 -1.191 0.860", "H -2.975 0.779 -0.237", "H -2.361 1.915 0.775", "H -1.318 0.374 -2.253", "H -1.921 -0.946 -1.476", "H 1.429 -0.861 -1.089", "H 1.792 -0.743 0.519", "H -0.610 3.587 1.531", "H 0.775 2.985 3.362", "H 1.716 3.074 1.186", "H 0.757 0.632 4.302", "H 1.112 -1.243 2.894", "H -1.113 -0.644 3.600", "H -2.677 0.402 1.330", "H 1.666 -0.640 -5.112", "H 1.967 0.572 -0.448", "H -0.807 2.294 -1.068", "H -0.373 -0.963 -2.037", "H 0.858 -3.884 -0.080", "H 0.528 -2.959 -1.295", "H 1.577 -0.950 -3.589", "H -0.490 -1.991 0.411"], "saddle 6": ["N 1.328 2.308 -0.175", "Si 0.428 0.716 0.520", "N -1.004 1.116 -0.753", "N 1.179 -0.305 -0.855", "N -0.594 -0.954 1.095", "Si 0.468 -2.140 1.940", "Si -2.104 -0.579 2.003", "O -0.516 -0.264 -3.930", "F 0.594 1.885 -2.804", "O 1.660 0.378 1.678", "O -0.634 -1.850 -1.616", "O -0.486 1.634 1.663", "H 1.215 2.385 -1.208", "H 0.963 3.166 0.247", "H -1.651 1.818 -0.388", "H -1.567 0.312 -1.042", "H 1.393 0.265 -1.680", "H 2.040 -0.789 -0.598", "H 0.702 -1.701 3.327", "H 1.707 -2.363 1.175", "H -0.298 -3.411 1.971", "H -2.831 -1.871 2.114", "H -1.776 -0.120 3.365", "H -2.946 0.360 1.243", "H 2.332 2.290 0.022", "H -0.083 0.545 -3.555", "H 0.337 -1.158 -1.276", "H 2.538 0.164 1.337", "H -0.579 1.493 -1.630", "H -0.862 -1.433 0.202", "H -0.323 -2.758 -1.742", "H -0.599 -0.875 -3.159", "H -0.029 1.736 2.508"], "intermediate 6": ["N -0.861 -0.416 -1.739", "Si 0.861 0.101 -0.951", "N 2.394 0.530 -0.145", "N 1.663 -0.193 -2.754", "N -0.137 0.426 0.780", "Si 0.907 0.058 2.193", "Si -0.865 2.068 0.847", "O 1.013 -1.602 -0.605", "F -2.511 -0.948 0.446", "O -3.660 -0.245 2.672", "O -0.992 -3.115 0.555", "O 0.448 1.721 -1.439", "H -1.239 0.320 -2.340", "H -0.775 -1.260 -2.313", "H 3.173 -0.124 -0.191", "H 2.764 1.472 -0.263", "H 1.028 -0.026 -3.540", "H 2.026 -1.145 -2.862", "H 1.753 -1.134 2.026", "H -0.058 -0.246 3.288", "H 1.655 1.264 2.601", "H -1.910 2.227 -0.179", "H 0.169 3.119 0.838", "H -1.532 2.132 2.178", "H -3.109 0.471 3.019", "H 1.824 -1.849 -0.141", "H 2.455 0.441 -2.889", "H -1.587 -0.631 -1.026", "H -3.219 -0.509 1.817", "H -0.226 -2.658 0.138", "H 1.176 2.355 -1.420", "H -0.964 -0.212 0.818", "H -1.664 -2.391 0.580"], "saddle 7": ["N -0.811 -0.450 -1.771", "Si 0.958 0.080 -1.161", "N 2.450 0.590 -0.397", "N 1.675 -0.285 -2.922", "N -0.262 0.519 0.967", "Si 0.694 -0.006 2.341", "Si -0.821 2.188 0.965", "O 1.071 -1.562 -0.651", "F -2.573 -0.934 0.303", "O -3.531 -0.201 2.615", "O -0.962 -3.013 0.608", "O 0.455 1.661 -1.593", "H -1.211 0.247 -2.404", "H -0.773 -1.337 -2.283", "H 3.014 -0.032 0.175", "H 2.600 1.555 -0.118", "H 1.003 -0.195 -3.693", "H 2.077 -1.226 -2.988", "H 1.535 -1.182 2.037", "H -0.202 -0.359 3.474", "H 1.551 1.130 2.758", "H -1.868 2.373 -0.059", "H 0.319 3.111 0.777", "H -1.421 2.517 2.290", "H -2.745 -0.060 3.163", "H 1.857 -1.782 -0.134", "H 2.434 0.374 -3.123", "H -1.510 -0.603 -1.012", "H -3.171 -0.488 1.732", "H -0.199 -2.578 0.168", "H 1.117 2.353 -1.464", "H -1.091 -0.094 0.848", "H -1.658 -2.313 0.551"], "the products' complex": ["N -2.513 -0.154 0.964", "Si -1.603 -0.533 -0.754", "N -3.097 -1.020 -1.438", "N -0.718 -0.952 -2.468", "N 2.129 -0.007 -0.017", "Si 2.382 1.473 -0.889", "Si 3.312 -1.208 0.394", "O -1.026 1.018 -0.900", "F -0.569 -1.301 2.535", "O 0.877 0.825 2.566", "O -0.914 2.505 1.397", "O -0.544 -1.587 -0.022", "H -1.869 -0.345 1.755", "H -2.851 0.808 1.049", "H -3.989 -0.970 -0.956", "H -3.213 -1.307 -2.406", "H -1.064 -0.378 -3.243", "H -0.840 -1.931 -2.744", "H 1.675 2.611 -0.254", "H 1.937 1.382 -2.304", "H 3.841 1.741 -0.865", "H 3.652 -2.117 -0.735", "H 4.554 -0.520 0.821", "H 2.784 -2.040 1.503", "H 0.324 -0.011 2.620", "H -1.021 1.597 -0.101", "H 0.291 -0.792 -2.418", "H -3.322 -0.763 1.120", "H 1.450 0.657 1.791", "H -0.475 3.354 1.241", "H -0.520 -1.575 0.979", "H 1.184 -0.407 -0.098", "H -0.242 1.950 1.878"]}, "run_times": ["search by a learned potential (OrbMol-v2) plus a model of solvation (33 atoms): 1,037 s on 32 vCPUs (Intel Xeon).", "convergence of saddles, with the descents to their ends, by B3LYP-D4 in C-PCM water, in PySCF, 10 runs (33 atoms): 409 to 1,214 s each on 16 vCPUs (AMD EPYC, Intel Xeon).", "relaxation of the lowest candidates by B3LYP-D4 in C-PCM water, in PySCF, 8 runs (33 atoms): 381 to 623 s each on 16 vCPUs (AMD EPYC, Intel Xeon).", "vibrations by B3LYP-D4 in C-PCM water, in PySCF, 15 runs (33 atoms): 727 to 1,482 s each on 32 vCPUs (AMD EPYC, Intel Xeon).", "search by a learned potential (OrbMol-v2) plus a model of solvation, 3 runs (12 to 19 atoms): 99 to 386 s each on 16 vCPUs (AMD EPYC).", "relaxation of the lowest candidates by B3LYP-D4 in C-PCM water, in PySCF (19 atoms): 196 s on 8 vCPUs (AMD EPYC).", "vibrations by B3LYP-D4 in C-PCM water, in PySCF (19 atoms): 234 s on 16 vCPUs (AMD EPYC).", "relaxation of the lowest candidates by B3LYP-D4 in C-PCM water, in PySCF, 4 runs (3 to 14 atoms): 17 to 146 s each on 4 vCPUs (AMD EPYC).", "vibrations by B3LYP-D4 in C-PCM water, in PySCF, 4 runs (3 to 14 atoms): 7 to 233 s each on 4 vCPUs (AMD EPYC).", "search by a learned potential (OrbMol-v2) plus a model of solvation, 2 runs (3 to 10 atoms): 10 to 133 s each on 4 vCPUs (AMD EPYC).", "def2-TZVPD single points in PySCF, in four functionals in SMD water, and in ωB97M-V also in C-PCM and a vacuum, 15 runs (33 atoms): 561 to 905 s each on 8 vCPUs (AMD EPYC, Intel Xeon).", "def2-TZVPD single points in PySCF, in four functionals in SMD water, and in ωB97M-V also in C-PCM and a vacuum, 5 runs (3 to 19 atoms): 18 to 251 s each on 4 vCPUs (AMD EPYC)."]}